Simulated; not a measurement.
{"series": "The residual resistivity of Ru (hcp) with S on sites of Ru", "what_changes": "their number", "about": "These values are gathered from the members' own records, and the series may have further members that aren't given here. A pair of members is compared in the methods that have both. The methods disagree on it if two put it in opposite orders, each by more than any stated margin, and it's otherwise too close to tell if one is within that margin. Signs are counted likewise. A percentage is null where the mean size is within the margin. Agreement between methods doesn't show that they're right.", "quantities": [{"quantity": "the residual resistivity, in µΩ·cm", "methods_and_checks": ["The Kubo–Greenwood formula on plane-wave DFT in VASP, with our own extrapolation from an added scattering rate η to none, in three random supercells of about 200 sites, with their atoms at rest after relaxations by a learned potential and then PBEsol. The cells' scatter leaves a value unsure by several per cent or more, in all the methods alike, so close members' order is unsure. We didn't calculate whether a crystal would hold so much disorder. We compared about 680 of our results with about 3 defects for each 100 sites, in PBEsol, with the dilute limit by another method and program, which they needn't match exactly. In hosts with ample carriers, about 530 defects with no spin gave a median of 0.99 times that limit, with four fifths between 0.78 and 1.22 times, and all between 0.3 and 2.5. Another 70 weak scatterers, whose limit is under 5 µΩ·cm, gave 0.8 to 2.3 times, and 34 that were run with spin 0.2 to 1.9. In semimetals and other hosts with few carriers, 46 gave 0.1 to 3.3 times. That leaves out the cases that we call unresolved and ten whose guests lay in another place, and no larger amount was compared. The functionals share these errors, so their spread is no bound on them. This method narrowly passed its lab check on crystals. r²SCAN (or PBEsol, for three with moments) was off by a factor of 1.32 on average, where our limit for passing is 1.35, against the measured residual resistivities of 21 crystals with 2 to 26% of vacancies or solutes. It gave 0.6 to 1.3 times the measured value, but 3.5 times for one nitride whose perfect crystal is unstable. It put in the right order all ten pairs that differ only in amount, and whose measured values differ by over 20%. None had interstitials or exchanged atoms, and none was of NiAl, TiN, Ru, Mo, Rh or Ir."], "members": [{"member": "3.1 for each 100 of all its sites", "r²SCAN": 27.3, "PBEsol": 27.3, "LDA": 27.0}, {"member": "6.2 for each 100 of all its sites", "r²SCAN": 49.2, "PBEsol": 49.0, "LDA": 48.5}, {"member": "12.0 for each 100 of all its sites", "note": "In the relaxation up to 13 of a cell's atoms on sites moved by over 0.6 Å, so many of its defects may have changed their form, and the name says only how they began.", "r²SCAN": 74.2, "PBEsol": 73.5, "LDA": 73.0}], "agreement": {"margin": 2.0, "all methods": {"on_each_member's_sign": {"agree": 3, "disagree": 0}, "on_each_pair's_order": {"agree": 3, "disagree": 0}}, "PBEsol against r²SCAN": {"on_each_member's_sign": {"agree": 3, "disagree": 0}, "on_each_pair's_order": {"agree": 3, "disagree": 0}, "mean_difference": -0.3, "mean_absolute_difference_as_percent_of_the_mean_size": 0.6, "mean_absolute_difference_in_changes_between_members_as_percent_of_their_mean_size": 1.5}, "LDA against r²SCAN": {"on_each_member's_sign": {"agree": 3, "disagree": 0}, "on_each_pair's_order": {"agree": 3, "disagree": 0}, "mean_difference": -0.733, "mean_absolute_difference_as_percent_of_the_mean_size": 1.5, "mean_absolute_difference_in_changes_between_members_as_percent_of_their_mean_size": 1.9}}}]}